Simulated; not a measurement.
{"formula": "MgSnF4", "space_group": "P-1", "property": "surface energy and band edges", "of": {"face": "(0 0 1)", "termination": "Sn, with 2 F at 0.75 Å beneath it as cut"}, "method": {"name": "r²SCAN on a slab, with HSE06 for the band edges that are marked so", "program": "dft", "known_error": "In our tests on ten faces, ionisation energies were on average 0.4 eV off in HSE06 and 0.8 in r²SCAN, and up to 1.1 and 1.7 too low (MgO), and seven faces' affinities 0.3 and 0.4 eV off on average, and up to 0.9 and 1.2; the surface energy is untested."}, "notes": ["The cut breaks 7.4 Sn–F (2.39 Å) bonds per nm², besides 7.4 Sn–F (2.76 Å) contacts, for the two new faces together.", "The slab is bare and stoichiometric. A learned potential (PET-OMat) chose its cut and starting positions, from which r²SCAN relaxed it, with its middle held. A reconstruction may have been missed.", "The values leave out spin–orbit coupling.", "The remaining notes are on the crystal's structure and ground state.", "The gap of a halide in r²SCAN is typically 25 to 35% too narrow, by our tests."], "caution": "The crystal's structure or ground state is in some doubt; see the notes after the results.", "values": {"surface_energy_J_per_m2": 0.17, "ionisation_energy_eV": 6.12, "electron_affinity_eV": 2.07, "ionisation_energy_hse06_eV": 6.45, "electron_affinity_hse06_eV": 1.77, "gap_at_face_eV": 4.05, "tensile_surface_stress_averaged_over_directions_N_per_m": 0.1, "outer_atoms_move_out_from_slab_middle_A": {"Sn": -0.2}}, "structure": {"cell": {"a": 4.967, "b": 5.423, "c": 6.6, "alpha": 73.39, "beta": 71.06, "gamma": 89.87}, "sites": [["Mg", "1a", 0, 0, 0], ["Mg", "1e", 0.5, 0.5, 0], ["Sn", "2i", 0.231, 0.7337, 0.5722], ["F", "2i", 0.0183, 0.9669, 0.3066], ["F", "2i", 0.1864, 0.4475, 0.298], ["F", "2i", 0.2425, 0.3382, 0.8856], ["F", "2i", 0.3367, 0.8193, 0.8846]], "relaxed_in": "r²SCAN", "starting_structure": "a calculated one from the Alexandria database", "slab": {"atoms": 36, "thickness_A": 17.9, "surface_cell": {"a": 4.97, "b": 5.42, "gamma": 89.9}}}, "ground_state": {"method": "r²SCAN", "program": "dft", "energy_above_hull_meV_per_atom": 27, "magnetic_order": "none"}, "notes_on_the_results": {"notes": ["The remaining notes are on the crystal's structure and ground state.", "Learned potentials relaxed some other structures of this formula and put them higher, and DFT didn't calculate them, so one may still be lower."]}, "run_times": {"this_property": ["The learned potential PET-OMat, first guess at the structure, which DFT may not use (12 atoms): 14 s on 4 vCPUs (AMD EPYC).", "The learned potential PET-OMat, screening and relaxations of candidate slabs, 3 runs (at most 128 atoms): from 77 s (1 face) to 7.2 min (16 faces) on 16 vCPUs, summing to 11 min.", "r²SCAN relaxation in a fixed cell, 6 runs (cell with vacuum): from 12 s (24 atoms, 12 k-points, 6 steps) to 47 s (60 atoms, 9 k-points, 7 steps) on 16 vCPUs (AMD EPYC), summing to 2.8 min.", "r²SCAN single point, 6 runs (cell with vacuum): from 8 s (36 atoms, 9 k-points) to 27 s (60 atoms, 12 k-points) on 16 vCPUs (AMD EPYC), summing to 1.7 min.", "r²SCAN single point, 6 runs: from 9 s (12 atoms, 63 k-points) to 21 s (36 atoms, 4 k-points, cell with vacuum) on 4 vCPUs (AMD EPYC), summing to 84 s.", "r²SCAN single point with band energies, 3 runs (cell with vacuum): from 34 s (36 atoms, 20 k-points, bands at 38 k-points) to 55 s (60 atoms, 12 k-points, bands at 20 k-points) on 16 vCPUs (AMD EPYC), summing to 2.3 min.", "r²SCAN single point with band energies, 2 runs (12 atoms, bands at 1 k-point): 8 s (36 k-points) and 9 s (48 k-points) on 4 vCPUs (AMD EPYC).", "HSE06 single point with band energies (12 atoms, 36 k-points, bands at 2 k-points): 13 s on 16 vCPUs (AMD EPYC).", "HSE06 single point, 3 runs (cell with vacuum): from 35 s (24 atoms, 9 k-points) to 41 s (36 atoms, 4 k-points) on 16 vCPUs (AMD EPYC), summing to 1.9 min.", "Together these used 5.5 vCPU-hours.", "These runs were for 3 cuts of its faces together."]}}